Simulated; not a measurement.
{"material": "TiN(001) on W₅Si₃(101) (W₅Si₃ structure)", "family": "metal films on silicides and a germanide", "design": {"metal": "TiN(001)", "substrate": "W5Si3(101)"}, "interface": "TiN(001) on W₅Si₃(101) (W₅Si₃ structure)", "metal_structure": "rock salt", "model": "A clean film on a clean face, at 0 K. It is strained to a common cell with at least six of its atoms to a layer, and never to a smaller one or a multiple of that, even where the two lattices match, so it usually meets the face at many different sites. The work of adhesion is the work to part them, or twice the metal's surface energy if that is less. The contact angle follows from it by the Young–Dupré equation.", "method": "r²SCAN+rVV10 with PAW at 450 eV, in the DFT code. The learned potential PET-MAD searched for the face's reconstruction and the film's placing, and DFT relaxed the lowest that it found, with the ceramic's lower half held and the film's outer layers rigid. There is no dipole correction. Each material's crystal and surface energy, and an insulator's band edges, were calculated once beforehand, and aren't among this design's timed runs.", "check_against_measurements": {"summary": "No measurement of wetting was found for these crystals, so the values are unchecked. On insulating oxides and halides, the same method's changes were 0.73 J/m² off, against 0.84 for predicting none.", "properties": {}}, "known_limit": "The work to part is the strained film's, while the metal's surface energy is the unstrained one. The contact angle, the cap on the work of adhesion and any interface energy therefore mix the two, and may be biased where the strain changes the film's area by over 5%, as it does in this cell. The size of that bias wasn't calculated.", "warnings": ["To fit the cell, the film is strained by over 7% in one direction, far more than a thick film would hold. The work to part is that strained film's, while the metal's surface energy, which sets the contact angle and caps the work of adhesion, is the unstrained one.", "The film is perfectly ordered, and none of its elements is let gather at a face. Its contact angle is only formal."], "caution": "Some of these results are doubtful; see the notes after them.", "work_of_adhesion_J_per_m2": 2.4, "work_to_part_J_per_m2": 2.4, "work_to_part_before_sides_relax_J_per_m2": 3.95, "work_to_part_by_PET_MAD_J_per_m2": 1.53, "given_back_as_sides_relax_J_per_m2": {"film": 0.78, "ceramic": 0.77}, "contact_angle_degrees": 70, "metal_surface_energy_J_per_m2": 1.78, "ceramic_surface_energy_mean_of_both_faces_J_per_m2": 2.68, "first_layer_above_highest_ceramic_atom_angstrom": 1.86, "first_layer_to_nearest_ceramic_atom": {"N–W": {"least_angstrom": 2.02, "mean_angstrom": 2.7, "film_atoms": 11, "film_atoms_near_the_least": 5, "near_means_within_angstrom": 0.35}, "N–Si": {"least_angstrom": 2.6, "mean_angstrom": 3.11, "film_atoms": 11, "film_atoms_near_the_least": 3, "near_means_within_angstrom": 0.35}, "Ti–W": {"least_angstrom": 2.6, "mean_angstrom": 2.89, "film_atoms": 11, "film_atoms_near_the_least": 7, "near_means_within_angstrom": 0.35}, "Ti–Si": {"least_angstrom": 2.58, "mean_angstrom": 3.14, "film_atoms": 11, "film_atoms_near_the_least": 5, "near_means_within_angstrom": 0.35}}, "in_the_top_angstrom_of_a_cell_of_the_bare_face": "4 W and 3 Si", "area_angstrom2": 103.6, "film_principal_strains": [0.0961, -0.0372], "angle_as_laid_between_film_shortest_in_plane_bond_and_face_shortest_repeat_degrees": 9.2, "k_mesh": [4, 2, 1], "crystals": ["W₅Si₃ is indexed in I4/mcm, with a = 9.601 Å, c = 4.930 Å, as DFT relaxed it. It started from the Materials Project's entry mp-31219, which PET-MAD relaxed first."], "structure_relaxed_by_PET_MAD": {"cell_angstrom": [[7.222, 0.0, 0.0], [-1.683, 14.346, 0.0], [0.0, 0.0, 26.842]], "elements": ["W", "W", "Si", "Si", "W", "W", "Si", "Si", "W", "W", "W", "W", "Si", "Si", "W", "W", "W", "W", "Si", "Si", "W", "W", "Si", "Si", "W", "W", "W", "W", "Si", "Si", "W", "W", "W", "W", "Si", "Si", "W", "W", "Si", "Si", "W", "W", "W", "W", "Si", "Si", "W", "W", "W", "W", "Si", "Si", "W", "W", "Si", "Si", "W", "W", "W", "W", "Si", "Si", "W", "W", "Ti", "Ti", "Ti", "Ti", "Ti", "Ti", "Ti", "Ti", "Ti", "Ti", "Ti", "N", "N", "N", "N", "N", "N", "N", "N", "N", "N", "N", "Ti", "Ti", "Ti", "Ti", "Ti", "Ti", "Ti", "Ti", "Ti", "Ti", "Ti", "N", "N", "N", "N", "N", "N", "N", "N", "N", "N", "N", "Ti", "Ti", "Ti", "Ti", "Ti", "Ti", "Ti", "Ti", "Ti", "Ti", "Ti", "N", "N", "N", "N", "N", "N", "N", "N", "N", "N", "N", "Ti", "Ti", "Ti", "Ti", "Ti", "Ti", "Ti", "Ti", "Ti", "Ti", "Ti", "N", "N", "N", "N", "N", "N", "N", "N", "N", "N", "N"], "positions_angstrom": [[3.711, 0.291, 5.5], [2.869, 7.464, 5.5], [0.559, 3.776, 5.663], [-0.282, 10.949, 5.663], [6.443, 1.521, 5.99], [5.602, 8.694, 5.99], [4.192, 2.75, 5.598], [3.351, 9.923, 5.598], [0.414, 6.308, 5.789], [-0.427, 13.481, 5.789], [2.89, 4.861, 6.21], [2.048, 12.034, 6.21], [5.059, 6.233, 5.819], [4.217, 13.406, 5.819], [1.922, 1.857, 6.641], [1.081, 9.03, 6.641], [5.704, 4.172, 7.206], [4.862, 11.345, 7.206], [1.93, 6.823, 7.795], [1.088, 13.996, 7.795], [4.795, 1.151, 7.948], [3.953, 8.324, 7.948], [3.437, 3.334, 8.071], [2.595, 10.507, 8.071], [-0.639, 6.922, 8.001], [-1.481, 14.095, 8.001], [1.049, 4.452, 8.242], [0.208, 11.625, 8.242], [-0.186, 2.312, 8.461], [-1.028, 9.485, 8.461], [3.961, 5.775, 8.833], [3.12, 12.948, 8.833], [2.066, 1.681, 9.434], [1.225, 8.822, 9.496], [6.213, 5.169, 9.884], [5.359, 12.242, 9.818], [4.949, 2.992, 10.05], [4.029, 10.087, 10.103], [2.587, 4.144, 10.223], [1.769, 11.213, 10.312], [6.638, 0.51, 10.257], [5.751, 7.677, 10.362], [1.22, 6.307, 10.426], [0.418, 13.462, 10.27], [4.108, 0.663, 10.581], [3.212, 7.862, 10.825], [0.293, 3.29, 10.981], [-0.502, 10.434, 11.001], [4.075, 5.614, 11.662], [3.201, 12.835, 11.576], [1.122, 1.176, 12.085], [0.262, 8.277, 12.208], [3.158, 2.62, 12.098], [2.29, 9.971, 12.74], [1.701, 4.653, 12.59], [0.886, 12.007, 12.503], [5.846, 1.074, 12.68], [4.918, 8.581, 12.815], [-0.647, 5.8, 12.702], [-1.349, 13.128, 12.237], [5.444, 3.575, 12.504], [4.663, 10.996, 12.364], [3.165, 0.086, 13.002], [2.315, 7.026, 13.144], [1.929, 12.374, 14.982], [3.291, 14.964, 15.196], [3.028, 8.514, 15.122], [4.528, 11.046, 14.975], [-1.403, 13.651, 14.916], [2.522, 2.08, 15.061], [3.795, 4.574, 14.528], [6.032, 7.263, 15.049], [0.11, 9.822, 14.892], [6.442, 3.202, 14.94], [1.117, 5.688, 15.145], [1.213, 14.362, 15.017], [4.4, 2.676, 15.218], [2.334, 10.377, 14.912], [3.888, 12.983, 15.152], [-0.284, 1.251, 14.814], [1.73, 3.848, 15.103], [3.127, 6.438, 15.01], [5.116, 9.046, 14.941], [-0.613, 11.659, 15.066], [6.234, 5.291, 14.875], [0.715, 7.806, 15.132], [-0.534, 11.711, 17.082], [1.01, 14.287, 17.074], [0.689, 7.83, 17.162], [2.231, 10.402, 17.109], [4.026, 13.028, 17.184], [-0.03, 1.261, 17.112], [1.478, 3.782, 17.163], [3.262, 6.402, 17.071], [5.132, 9.108, 17.119], [4.661, 2.709, 17.189], [6.18, 5.231, 17.103], [1.684, 12.355, 17.079], [3.346, 14.988, 17.189], [2.889, 8.442, 17.151], [4.516, 11.044, 17.101], [-1.093, 13.671, 17.06], [2.177, 1.898, 17.104], [4.044, 4.615, 17.144], [5.697, 7.177, 17.107], [0.098, 9.774, 17.075], [6.674, 3.238, 17.066], [1.169, 5.816, 17.17], [1.707, 12.366, 19.229], [3.371, 14.974, 19.229], [2.823, 8.453, 19.229], [4.486, 11.062, 19.229], [-1.072, 13.67, 19.229], [2.274, 1.932, 19.229], [3.938, 4.54, 19.229], [5.602, 7.149, 19.229], [0.043, 9.757, 19.229], [6.718, 3.236, 19.229], [1.159, 5.845, 19.229], [1.149, 14.322, 19.229], [4.496, 2.584, 19.229], [2.265, 10.409, 19.229], [3.929, 13.018, 19.229], [0.053, 1.28, 19.229], [1.717, 3.888, 19.229], [3.38, 6.497, 19.229], [5.044, 9.105, 19.229], [-0.514, 11.714, 19.229], [6.16, 5.192, 19.229], [0.601, 7.801, 19.229], [-0.514, 11.714, 21.342], [1.149, 14.322, 21.342], [0.601, 7.801, 21.342], [2.265, 10.41, 21.342], [3.929, 13.018, 21.342], [0.053, 1.28, 21.342], [1.717, 3.888, 21.342], [3.38, 6.497, 21.342], [5.044, 9.105, 21.342], [4.496, 2.584, 21.342], [6.16, 5.193, 21.342], [1.707, 12.366, 21.342], [3.371, 14.974, 21.342], [2.823, 8.453, 21.342], [4.486, 11.062, 21.342], [-1.072, 13.67, 21.342], [2.274, 1.932, 21.342], [3.938, 4.54, 21.342], [5.602, 7.149, 21.342], [0.043, 9.757, 21.342], [6.718, 3.236, 21.342], [1.159, 5.845, 21.342]]}, "structure_relaxed_by_DFT": {"cell_angstrom": [[7.222, 0.0, 0.0], [-1.683, 14.346, 0.0], [0.0, 0.0, 26.842]], "elements": ["W", "W", "Si", "Si", "W", "W", "Si", "Si", "W", "W", "W", "W", "Si", "Si", "W", "W", "W", "W", "Si", "Si", "W", "W", "Si", "Si", "W", "W", "W", "W", "Si", "Si", "W", "W", "W", "W", "Si", "Si", "W", "W", "Si", "Si", "W", "W", "W", "W", "Si", "Si", "W", "W", "W", "W", "Si", "Si", "W", "W", "Si", "Si", "W", "W", "W", "W", "Si", "Si", "W", "W", "Ti", "Ti", "Ti", "Ti", "Ti", "Ti", "Ti", "Ti", "Ti", "Ti", "Ti", "N", "N", "N", "N", "N", "N", "N", "N", "N", "N", "N", "Ti", "Ti", "Ti", "Ti", "Ti", "Ti", "Ti", "Ti", "Ti", "Ti", "Ti", "N", "N", "N", "N", "N", "N", "N", "N", "N", "N", "N", "Ti", "Ti", "Ti", "Ti", "Ti", "Ti", "Ti", "Ti", "Ti", "Ti", "Ti", "N", "N", "N", "N", "N", "N", "N", "N", "N", "N", "N", "Ti", "Ti", "Ti", "Ti", "Ti", "Ti", "Ti", "Ti", "Ti", "Ti", "Ti", "N", "N", "N", "N", "N", "N", "N", "N", "N", "N", "N"], "positions_angstrom": [[3.711, 0.291, 5.5], [2.869, 7.464, 5.5], [0.559, 3.776, 5.663], [-0.282, 10.949, 5.663], [6.443, 1.521, 5.99], [5.602, 8.694, 5.99], [4.192, 2.75, 5.598], [3.351, 9.923, 5.598], [0.414, 6.308, 5.789], [-0.427, 13.481, 5.789], [2.89, 4.861, 6.21], [2.048, 12.034, 6.21], [5.059, 6.233, 5.819], [4.217, 13.406, 5.819], [1.922, 1.857, 6.641], [1.081, 9.03, 6.641], [5.704, 4.172, 7.206], [4.862, 11.345, 7.206], [1.93, 6.823, 7.795], [1.088, 13.996, 7.795], [4.795, 1.151, 7.948], [3.953, 8.324, 7.948], [3.437, 3.334, 8.071], [2.595, 10.507, 8.071], [-0.639, 6.922, 8.001], [-1.481, 14.095, 8.001], [1.049, 4.452, 8.242], [0.208, 11.625, 8.242], [-0.186, 2.312, 8.461], [-1.028, 9.485, 8.461], [3.961, 5.775, 8.833], [3.12, 12.948, 8.833], [2.062, 1.678, 9.466], [1.226, 8.831, 9.521], [6.226, 5.18, 9.889], [5.378, 12.269, 9.788], [4.981, 3.017, 10.056], [4.051, 10.128, 10.102], [2.6, 4.15, 10.248], [1.777, 11.229, 10.32], [6.61, 0.507, 10.273], [5.796, 7.702, 10.375], [1.251, 6.323, 10.402], [0.448, 13.493, 10.286], [4.112, 0.697, 10.619], [3.252, 7.884, 10.778], [0.32, 3.311, 11.039], [-0.486, 10.485, 11.032], [4.127, 5.646, 11.644], [3.191, 12.853, 11.615], [1.129, 1.16, 12.046], [0.314, 8.3, 12.259], [3.166, 2.63, 12.142], [2.291, 9.957, 12.814], [1.77, 4.677, 12.597], [0.897, 11.99, 12.528], [5.843, 1.114, 12.66], [4.959, 8.562, 12.786], [-0.569, 5.802, 12.598], [-1.329, 13.118, 12.217], [5.445, 3.603, 12.523], [4.654, 10.99, 12.394], [3.106, 0.041, 13.02], [2.41, 7.032, 13.112], [1.912, 12.345, 14.958], [3.282, 14.923, 15.118], [3.142, 8.539, 15.102], [4.564, 11.066, 14.973], [-1.332, 13.663, 14.851], [2.529, 2.056, 15.053], [3.764, 4.515, 14.485], [5.877, 7.18, 15.03], [0.0, 9.729, 14.828], [6.414, 3.172, 14.893], [1.104, 5.71, 15.08], [1.154, 14.328, 15.017], [4.432, 2.645, 15.177], [2.318, 10.336, 14.923], [3.898, 12.978, 15.126], [-0.248, 1.244, 14.84], [1.734, 3.844, 15.056], [3.145, 6.475, 14.974], [5.143, 9.066, 14.937], [-0.568, 11.641, 15.056], [6.271, 5.258, 14.856], [0.54, 7.752, 15.145], [-0.483, 11.711, 17.037], [0.95, 14.247, 17.026], [0.677, 7.797, 17.113], [2.139, 10.356, 17.037], [4.08, 13.034, 17.148], [-0.013, 1.26, 17.053], [1.531, 3.792, 17.122], [3.246, 6.404, 17.038], [5.23, 9.126, 17.099], [4.63, 2.662, 17.161], [6.164, 5.204, 17.071], [1.665, 12.335, 17.047], [3.401, 14.979, 17.134], [2.837, 8.422, 17.113], [4.537, 11.043, 17.068], [-1.094, 13.658, 17.027], [2.23, 1.9, 17.075], [4.006, 4.578, 17.089], [5.628, 7.142, 17.079], [0.079, 9.75, 17.03], [6.683, 3.223, 17.022], [1.163, 5.806, 17.119], [1.706, 12.35, 19.192], [3.37, 14.958, 19.192], [2.822, 8.437, 19.192], [4.485, 11.046, 19.192], [-1.073, 13.654, 19.192], [2.273, 1.916, 19.192], [3.937, 4.525, 19.192], [5.601, 7.133, 19.192], [0.042, 9.742, 19.192], [6.716, 3.22, 19.192], [1.158, 5.829, 19.192], [1.148, 14.306, 19.192], [4.495, 2.568, 19.192], [2.264, 10.394, 19.192], [3.928, 13.002, 19.192], [0.052, 1.264, 19.192], [1.716, 3.872, 19.192], [3.379, 6.481, 19.192], [5.043, 9.089, 19.192], [-0.515, 11.698, 19.192], [6.159, 5.177, 19.192], [0.6, 7.785, 19.192], [-0.515, 11.698, 21.304], [1.148, 14.306, 21.304], [0.6, 7.785, 21.304], [2.264, 10.394, 21.304], [3.928, 13.002, 21.304], [0.052, 1.264, 21.304], [1.716, 3.872, 21.304], [3.38, 6.481, 21.304], [5.043, 9.089, 21.304], [4.495, 2.568, 21.304], [6.159, 5.177, 21.304], [1.706, 12.35, 21.304], [3.37, 14.958, 21.304], [2.822, 8.437, 21.304], [4.485, 11.046, 21.304], [-1.073, 13.654, 21.304], [2.273, 1.916, 21.304], [3.937, 4.525, 21.304], [5.601, 7.133, 21.304], [0.042, 9.742, 21.304], [6.716, 3.22, 21.304], [1.158, 5.829, 21.304]]}, "notes_on_the_results": {"warnings": ["The ceramic's top, from which the height is taken, is at its highest W, and 0.29 Å above the bare face's. Of the atoms in its outer 1 Å, 6 of 8 W have risen by 0.12 to 0.70 Å, 1 of 8 W has sunk by 0.12 Å and 6 of 6 Si have sunk by 0.13 to 0.55 Å. The rest have kept their heights within 0.1 Å."]}, "run_times": ["search of a film's placings with PET-MAD (152 atoms): 199 s on 16 vCPUs (AMD EPYC).", "r²SCAN+rVV10 relaxation of a slab, 5 runs (64 to 152 atoms): 65 to 740 s each on 16 vCPUs (AMD EPYC, Intel Xeon)."]}